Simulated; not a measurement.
{"formula": "C7H7ClCoN2O4", "space_group": "C2/c", "property": "band gap", "method": {"name": "HSE06, without phonons or spin–orbit coupling", "program": "dft", "known_error": "In our tests on 44 magnetic insulators of 3d metals, HSE06 missed the measured gap, mostly an edge of absorption, by 0.7 eV on average, and was usually too wide."}, "notes": ["Excitations within a partly filled d shell can absorb light far below this gap.", "Coordinates of k are in the reciprocal axes of the conventional cell.", "The remaining notes are on the crystal's structure and ground state.", "r²SCAN+rVV10 can choose the wrong magnetic order, or give one to a crystal that really has none."], "caution": "The crystal's structure or ground state is in some doubt; see the notes after the results.", "values": {"band_gap_eV": 4.41, "gap_type": "direct", "valence_top_at": "Γ", "conduction_bottom_at": "Γ", "least_direct_gap_eV": 4.41}, "structure": {"cell": {"a": 7.548, "b": 16.246, "c": 7.995, "beta": 115.07}, "sites": [["Co", "4a", 0, 0, 0], ["C", "4e", 0, 0.3761, 0.25], ["C", "8f", 0.0098, 0.2468, 0.3387], ["C", "8f", 0.0475, 0.3576, 0.5707], ["C", "8f", 0.2256, 0.4146, 0.6538], ["O", "8f", 0.1779, 0.0741, 0.4377], ["O", "8f", 0.2444, 0.057, 0.1901], ["N", "8f", 0.0156, 0.328, 0.39], ["H", "4e", 0, 0.4424, 0.25], ["H", "8f", 0.0212, 0.1972, 0.4324], ["H", "8f", 0.0827, 0.3897, 0.9353], ["H", "8f", 0.073, 0.304, 0.6599], ["Cl", "4e", 0, 0.8983, 0.25]], "relaxed_in": "r²SCAN+rVV10", "starting_structure": "a measured one from the Crystallography Open Database"}, "ground_state": {"method": "r²SCAN+rVV10", "program": "dft", "energy_above_hull_meV_per_atom": 206, "band_gap_eV": 1.65, "magnetic_order": "ferromagnetic", "kind_of_order_is_decided_in_this_method": false}, "notes_on_the_results": {"notes": ["Both edges belong to the minority spin.", "The valence bands are as high at the zone-boundary point k = (0, 1, 0), to within 0.01 eV.", "The remaining notes are on the crystal's structure and ground state.", "The magnetic order is undecided, since the lowest states are too close to rank with confidence."]}, "run_times": {"this_property": ["HSE06 single point with band energies (44 atoms, 20 k-points, bands at 3 k-points, spin-polarised): 1.9 min on 16 vCPUs (AMD EPYC)."]}}